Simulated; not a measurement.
{"formula": "Ba2AgAl2", "space_group": "C2/c", "property": "relaxed structure and formation energy", "method": {"name": "r²SCAN", "program": "dft", "known_error": "On alloys and other crystals with few anions or none in our tests, it missed measured formation enthalpies by 0.05 eV per atom and volumes by 1.5% on average. Its competing phases and elements may have used any of our builds. Put on one zero, their energies agreed within 0.13 meV per atom in nine of ten, but about one magnetic run in fifty ended in another state."}, "notes": ["The hull is built from a list of measured and predicted phases of these elements, in the same method. Most of those were relaxed by a learned potential and then loosely by DFT, which in a few left the potential's cell as it was.", "In our tests the cohesive energies of 22 transition metals missed by 0.4 eV per atom on average, and a compound carries its elements' errors in proportion.", "The states at the Fermi level are averaged over about 0.1 eV.", "The formation energy is relative to bcc Ba, fcc Ag and fcc Al.", "Our list of phases has no other structure of this formula, so none was compared."], "structure": {"cell": {"a": 11.526, "b": 7.704, "c": 7.697, "beta": 112.97}, "sites": [["Ba", "8f", 0.1917, 0.0156, 0.4801], ["Ag", "4e", 0, 0.6605, 0.25], ["Al", "8f", 0.0435, 0.3523, 0.11]], "relaxed_in": "r²SCAN", "before_relaxation": {"source": "a calculated one from the Alexandria database", "space_group": "C2/c", "cell": {"a": 11.421, "b": 7.735, "c": 7.744, "beta": 111.78}, "sites": [["Ba", "8f", 0.1894, 0.0192, 0.4853], ["Ag", "4e", 0, 0.665, 0.25], ["Al", "8f", 0.0458, 0.3539, 0.1113]]}}, "values": {"formation_energy_eV_per_atom": -0.228, "energy_above_hull_meV_per_atom": 67, "cohesive_energy_eV_per_atom": 3.05, "band_gap_eV": 0.0, "states_at_fermi_level_per_eV_per_atom": 0.54, "unenhanced_sommerfeld_coefficient_mJ_per_K2_per_mol_of_atoms": 1.27, "density_g_per_cm3": 4.61, "volume_Å3_per_atom": 31.46, "magnetic_order": "none", "dimensions_of_bonding": 3, "is_polar": false, "nearest_neighbours_Å": {"Ag–Al": 2.62, "Ba–Ag": 3.53}, "neighbours": {"Ba": "2 Ag at 3.53 and 3.61 Å, 6 Al at 3.58 to 3.91 Å and 4 Ba (1 at 3.82, 2 at 3.86 and 1 at 4.28 Å)", "Ag": "4 Al (2 at 2.62 and 2 at 2.73 Å) and 4 Ba (2 at 3.53 and 2 at 3.61 Å)", "Al": "2 Ag at 2.62 and 2.73 Å, 2 Al at 2.71 and 2.78 Å and 6 Ba at 3.58 to 3.91 Å"}, "lowest_mixture_of_other_formulas": [{"formula": "Ba7Al10", "space_group": "R-3m", "share_of_atoms": 0.68, "formation_energy_eV_per_atom": -0.299, "structure_is_from": "the Materials Project"}, {"formula": "BaAg2", "space_group": "P6/mmm", "share_of_atoms": 0.24, "formation_energy_eV_per_atom": -0.291, "structure_is_from": "the Materials Project"}, {"formula": "BaAg", "space_group": "Pnma", "share_of_atoms": 0.08, "formation_energy_eV_per_atom": -0.267, "structure_is_from": "the Materials Project"}], "energy_above_that_mixture_meV_per_atom": 67}, "notes_on_the_results": {"notes": ["DFT reaches this structure both by itself and after a learned potential has taken the relaxation's first steps. No distortion of lower symmetry was looked for, except any that an order of spins or orbitals brings, so the crystal may be unstable against one.", "The BaAg₂ in the mixture lies 7 meV per atom below a measured form, which is in space group Imma (COD 2009180).", "No lower state came from starting with parallel or opposed spins."]}, "run_times": {"relaxation_and_ground_state": ["The learned potential PET-MAD, first guess at the structure, which DFT may not use (10 atoms): 14 s on 4 vCPUs (AMD EPYC).", "r²SCAN single point, 4 runs (10 atoms): from 11 s (100 k-points, light settings) to 22 s (30 k-points, spin-polarised) on 4 vCPUs (AMD EPYC), summing to 66 s.", "r²SCAN single point, 8 runs: from 7 s to 37 s (both of those: 10 atoms, 100 k-points, spin-polarised, light settings) on 16 vCPUs, summing to 1.7 min.", "r²SCAN relaxation, 2 runs (10 atoms): 9 s (144 k-points, 5 steps) and 11 s (48 k-points, 4 steps) on 16 vCPUs.", "r²SCAN single point with band energies (10 atoms, 144 k-points, bands at 226 k-points): 16 s on 16 vCPUs (AMD EPYC).", "Together these used 42 vCPU-minutes."]}}